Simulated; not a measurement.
{"formula": "Ca2MgFe(CO3)4", "space_group": "P-1", "property": "magnetic ground state among collinear orders", "method": {"name": "r²SCAN+U (U = 2.5 eV on Fe)", "program": "dft", "known_error": "On oxides and halides with a U in our tests, it told rightly whether a magnet has a net moment or is an antiferromagnet in 158 of 184, missed measured ordered moments by 0.3 μB on average, and gave an order to 10 of 11 that really have none. Its competing phases and elements may have used one too. Put on one zero, their energies agreed within 0.13 meV per atom in nine of ten, but about one magnetic run in fifty ended in another state."}, "notes": ["The moments are spins alone, and a site's is that within a sphere whose radius is about 0.4 of its atom's shortest bond.", "In our tests on oxides, the gap in r²SCAN with a U missed measured ones by 0.5 eV on average, and was about as often too wide as too narrow."], "caution": "Some of these results are doubtful; see the notes after them.", "values": {"magnetic_order": "ferromagnetic", "kind_of_order_is_decided_in_this_method": false, "net_moment_μB_per_formula_unit": 4.0, "magnetisation_T": 0.22, "site_moments_μB": {"Fe": 3.5}}, "structure": {"cell": {"a": 4.834, "b": 6.027, "c": 7.738, "alpha": 106.51, "beta": 90.07, "gamma": 90.61}, "sites": [["Ca", "1a", 0, 0, 0], ["Ca", "1h", 0.5, 0.5, 0.5], ["Mg", "1b", 0, 0, 0.5], ["Fe", "1e", 0.5, 0.5, 0], ["C", "2i", 0.0019, 0.4863, 0.755], ["C", "2i", 0.5004, 0.0125, 0.7413], ["O", "2i", 0.1137, 0.3449, 0.6172], ["O", "2i", 0.1543, 0.6169, 0.8805], ["O", "2i", 0.2355, 0.0032, 0.2737], ["O", "2i", 0.2624, 0.4963, 0.2351], ["O", "2i", 0.342, 0.8876, 0.6172], ["O", "2i", 0.3928, 0.1472, 0.8848]], "relaxed_in": "r²SCAN+U (U = 2.5 eV on Fe)", "starting_structure": "a calculated one from the Materials Project"}, "ground_state": {"method": "r²SCAN+U", "program": "dft", "energy_above_hull_meV_per_atom": 1}, "notes_on_the_results": {"notes": ["The lowest orders that were compared lie within 1 meV per magnetic atom of each other, so in this method the crystal would order only below about 10 K, if at all, unless other pairs of spins couple more strongly.", "The magnetic order is undecided, since the lowest states are too close to rank with confidence. One of them has opposed spins and no net moment, and the values are for another.", "This is the lowest state found from nine collinear starts. With the full k-points, and relaxed only where that promised a gain, the best other state, in which the share of Fe–Fe pairs that are opposed is all at 4.83 Å, none at 6.03 Å and none at 7.74 Å, lies within 0.1 meV per Fe of it. The gap depends on the order: in r²SCAN+U and on the same k-points, another state, with opposed spins and no net moment, has a gap that is 0.09 eV wider.", "The electrons with a U may settle in several states, and this is the lowest that a search found in this cell."]}}